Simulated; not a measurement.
{"formula": "Dy2S3", "space_group": "Pnma", "property": "an insulator's quasiparticle gap, as photoemission measures it", "method": {"name": "G₀W₀, starting from the crystal as relaxed in r²SCAN", "program": "dft", "settings": {"start": "r²SCAN"}, "as_run": ["G₀W₀ from r²SCAN, by the DFT code, on the structure that r²SCAN relaxed in the DFT code, with the screening's full dependence on frequency and without spin–orbit coupling or phonons."], "by_quantity": ["band gap, least direct gap: G₀W₀ from r²SCAN"], "in_general": "One step of many-body perturbation theory corrects a starting functional's band edges for screened exchange and correlation. Excitons, phonons and spin–orbit coupling, which usually lower absorption edges, are left out. Started from r²SCAN it averaged 0.1 eV above 24 simple solids' measured gaps, and started from HSE06 0.3, scattering by 0.2. From r²SCAN, shallow filled d levels left gaps too narrow, by 1.4 eV in CuCl and 0.5 in ZnO, probably partly because our basis is incomplete. The DFT code calculates the quasiparticle levels. Our own scripts extrapolate them in plane waves and k-points, interpolate the corrections onto the crystal's denser bands, and for heavy atoms may estimate spin–orbit coupling from its effect in r²SCAN.", "caveats": ["Our PAW files hold the 4f electrons of Dy in the core, as those of a trivalent ion, so its 4f moments and levels are left out unless a method treats that shell by name."]}, "notes": ["G₀W₀ from r²SCAN, by the DFT code, on the structure that r²SCAN relaxed in the DFT code, with the screening's full dependence on frequency and without spin–orbit coupling or phonons.", "The 4f electrons of Dy are held in the core, so this is the gap between the other bands, and any 4f level inside it is missed. There is no harder PAW file with that core, so every run has the usual one for Dy."], "caution": "Some of these results are doubtful; see the notes after them.", "structure": {"cell": {"a": 7.303, "b": 3.876, "c": 15.158}, "sites": [["Dy", "4c", 0.1392, 0.25, 0.2049], ["Dy", "4c", 0.2661, 0.25, 0.9575], ["S", "4c", 0.0105, 0.25, 0.3927], ["S", "4c", 0.1521, 0.25, 0.7816], ["S", "4c", 0.377, 0.25, 0.5679]], "relaxed_in": "r²SCAN", "starting_structure": "a measured one from the Crystallography Open Database"}, "values": {"band_gap_by_G₀W₀_from_r²SCAN_in_eV": 1.91, "least_direct_gap_by_G₀W₀_from_r²SCAN_in_eV": 1.96, "excess_of_the_least_direct_gap_over_the_band_gap_by_G₀W₀_from_r²SCAN_in_eV": 0.05}, "notes_on_the_results": {"notes": ["Band gap by G₀W₀: 1.91 eV, indirect, from a point near k = (0.4, 0, 0) to Γ. The least direct gap is 1.96 eV, at Γ. Other k-points, in another valley or along a flat band, lie so near an edge in energy that whether the gap is direct is too close to tell. Taken at face value, the valence band is 0.05 eV lower at Γ than at a point near k = (0.4, 0, 0). Here k is in the reciprocal axes of the conventional cell.", "In r²SCAN, G₀W₀'s two edge states lie 1.03 eV apart. With bare exact exchange in place of r²SCAN's exchange and correlation they would lie 7.3 eV apart, so screening takes back 5.3 eV. The quasiparticles' weights Z are 0.77 at the top and 0.81 at the bottom.", "Convergence: 30 k-points, with the screening and the empty bands cut off at 100 eV, give an unconverged 1.71 eV. Extrapolating the mesh, from 20 and 30 points, changes that by 0.00 eV. Extrapolating the basis, by runs with harder PAW files and cutoffs of up to 260 eV on a coarser mesh, and by a remainder that is fitted to higher cutoffs in small cells, changes it by +0.20 eV. An edge lies between the mesh's points, where the correction is interpolated. The numerical error is about ±0.06 eV, mostly from the basis."], "on_the_method": {"caveats": ["An edge lies between the mesh's points, where the correction is interpolated. The numerical error is about ±0.06 eV, mostly from the basis."], "uncertainty_of_the_calculation": {"band gap": "0.06 eV"}}}, "run_times": {"this_calculation": ["G₀W₀@r²SCAN quasiparticle energies with their ground state, 2 runs (20 atoms, 1,054 bands, 100 eV screening cutoff): 36 s (20 k-points) and 52 s (30 k-points) on 16 vCPUs (AMD EPYC).", "G₀W₀@r²SCAN quasiparticle energies with their ground state, 3 runs (20 atoms, 2 k-points): from 30 s (1,054 bands, 100 eV screening cutoff) to 3.0 min (2,145 bands, 165 eV screening cutoff) on 4 vCPUs (Intel Xeon), summing to 4.6 min.", "G₀W₀@r²SCAN quasiparticle energies with their ground state (20 atoms, 2 k-points, 4,165 bands, 260 eV screening cutoff): 40 s on 60 vCPUs (AMD EPYC).", "r²SCAN single point with band energies (20 atoms, 24 k-points, bands at 15 k-points): 32 s on 4 vCPUs (Intel Xeon).", "Together these used 84 vCPU-minutes."]}}